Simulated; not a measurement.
{"formula": "La2NiIrO6", "space_group": "P2_1/c", "property": "surface energy and work function", "of": {"face": "(0 0 1)", "terminations": ["La2O2, with 2 O at 1.61 Å beneath it as cut", "2 O, with NiIr at 0.34 Å beneath it as cut"]}, "method": {"name": "r²SCAN on a slab", "program": "dft", "known_error": "In our r²SCAN tests on four faces of Fe and Ni, work functions were 0.25 to 1.0 eV too low, and Fe's mean surface energy matched measurement; other magnets' are untested."}, "notes": ["The slab was started in the crystal's magnetic order, and no other was tried at the face.", "The surface stress is rough: in our test on one face of a metal, it went from 0.8 to 1.9 N/m with the mesh and the thickness.", "The moments are sizes, for each element's outermost atoms, however deep those lie. Each is within a sphere whose radius is about 0.4 of its atom's shortest bond, so a change in that bond at the face changes the value by that alone.", "The cut breaks 18.9 La–O (2.41 to 2.75 Å), 3.1 Ir–O (2.00 Å) and 3.1 Ni–O (2.03 Å) bonds per nm², for the two new faces together.", "The slab's two sides differ, so its energy and stress are their means, and any pair of numbers is in the order of the terminations.", "The slab's atoms weren't shaken in DFT, so any distortion that orders the orbitals at the face may have been missed. In our tests with a U on six faces whose ions have a choice of orbitals, shaking lowered two surface energies, by 12 and 23%.", "The slab is bare and stoichiometric. A learned potential (PET-OMat) chose its cut and starting positions, from which r²SCAN relaxed it, with its middle held. A reconstruction may have been missed, and no other thickness was tried.", "The values leave out spin–orbit coupling.", "The remaining notes are on the crystal's structure and ground state.", "The ground state's two gaps alone don't show whether spin–orbit coupling has inverted the bands.", "Without a U, r²SCAN can turn an insulating oxide or halide with moments into a metal.", "The magnetic orders were compared without spin–orbit coupling, which is strong on Ir, and can change which is lowest.", "r²SCAN can give a metal moments that are too large, or that the real one lacks, and can choose the wrong order."], "caution": "Some of these results are doubtful; see the notes after them.", "structure": {"cell": {"a": 5.501, "b": 5.776, "c": 9.611, "beta": 125.58}, "sites": [["La", "4e", 0.2366, 0.0516, 0.7505], ["Ni", "2a", 0, 0, 0], ["Ir", "2d", 0.5, 0, 0.5], ["O", "4e", 0.1654, 0.2033, 0.458], ["O", "4e", 0.2553, 0.7038, 0.4546], ["O", "4e", 0.337, 0.027, 0.2531]], "relaxed_in": "r²SCAN", "starting_structure": "a calculated one from the Materials Project", "slab": {"atoms": 40, "thickness_A": 15.6, "surface_cell": {"a": 5.5, "b": 5.78, "gamma": 90.0}}}, "values": {"mean_surface_energy_J_per_m2": 1.5, "work_function_eV": [2.52, 5.11], "mean_tensile_surface_stress_averaged_over_directions_N_per_m": 2.0, "outer_atoms_move_out_from_slab_middle_A": [{"O": {"least": 0.11, "greatest": 0.24}, "La": -0.22}, {"O": -0.21}], "moment_within_spheres_of_topmost_atoms_μB": [{"Ir": 0.06, "Ni": 1.6}, {"Ir": 0.75, "Ni": 1.62}], "their_moment_within_spheres_in_the_crystal_μB": [{"Ir": 0.5, "Ni": 1.62}, {"Ir": 0.5, "Ni": 1.62}]}, "ground_state": {"method": "r²SCAN", "program": "dft", "energy_above_hull_meV_per_atom": 0, "magnetic_order": "ferromagnetic"}, "notes_on_the_results": {"notes": ["The slab has a gap of 0.18 eV, at whose middle the Fermi level is taken.", "In r²SCAN+U (U = 2.4 eV on Ni) the crystal has a gap of 0.13 eV. Here it's relaxed and cut without the U, which our slabs keep only for closed shells, or for magnets with a clear gap. The slab's d or f electrons may still have settled in other orbitals than the crystal's, which isn't checked directly."]}, "run_times": {"this_property": ["The learned potential PET-OMat, first guess at the structure, which DFT may not use (20 atoms): 9 s on 4 vCPUs (AMD EPYC).", "The learned potential PET-OMat, screening and relaxations of candidate slabs, 3 runs (at most 96 atoms): from 3.1 min (1 face) to 7.5 min (14 faces) on 16 vCPUs (AMD EPYC), summing to 15 min.", "r²SCAN relaxation in a fixed cell, 5 runs (spin-polarised, cell with vacuum, 7 steps): from 2.8 min (40 atoms, 35 k-points) to 6.2 min (80 atoms, 20 k-points) on 16 vCPUs (AMD EPYC), summing to 23 min.", "r²SCAN single point, 8 runs (spin-polarised): from 83 s (20 atoms, 840 k-points) to 9.8 min (40 atoms, 70 k-points, cell with vacuum) on 16 vCPUs (AMD EPYC), summing to 38 min.", "r²SCAN single point with band energies, 5 runs (spin-polarised, cell with vacuum): from 3.9 min (40 atoms, 70 k-points, bands at 29 k-points) to 20 min (40 atoms, 100 k-points, bands at 38 k-points) on 16 vCPUs (AMD EPYC), summing to 45 min.", "Together these used 32 vCPU-hours.", "These runs were for 5 cuts of its faces together."]}}